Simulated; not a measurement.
{"title": "Infrared bands of the groups that end Ge(100)-(2×1), with one H on each dimer atom", "sort": "a face's ending", "surface": "Ge(100)-(2×1), with one H on each dimer atom", "series": [{"series": "faces that are ended with H", "what_changes": "the surface", "here": "Ge(100)-(2×1), with one H on each dimer atom"}], "method": {"structures": "The slab was cut from the bulk crystal, with 7 atomic layers and an H-capped back. The lowest 2 layers and their H are held. r²SCAN+rVV10 in our DFT code relaxed the slab. The periodic cell is 11.31 by 11.31 Å at 90°, with about 10 Å of vacuum along z. For this record each method relaxed all but the 32 held atoms again, in that same cell, by our quasi-Newton optimiser on VASP's forces, to 0.015 eV/Å unless a doubt says otherwise.", "dft": "Plane-wave PAW DFT in VASP 6.6.1, with a cutoff of 520 eV, a 2×2 mesh of k-points shifted from Γ by 0.5 and 0.5 of a step, Gaussian smearing of 0.01 eV, a dipole correction, and no spin unless a note says so. The slab's Ge has no semicore shells, but for some or all of the atoms that move. A value is r²SCAN+rVV10's unless it names another method.", "vibrations": "Each method's force constants are from central differences of its forces, at ±0.03 Å, or ±0.015 Å for an H on C, N, O, F or another H. Only the atoms whose positions are listed move: the top's ending groups, and usually the atoms that hold them. The others are held in place, and atoms that a translation of the slab relates share their constants.", "bands": "A band gathers nearby modes with one assignment, and gives their summed intensity and their mean wavenumber, weighted by the intensities of r²SCAN+rVV10's modes. Another method's modes, and those with every moving H replaced by D, are matched by overlap, and left out where that is poor. Modes under 300 cm⁻¹ aren't given, nor the slab's own, nor most that are dark because like groups move out of phase. A band's coupling is the kinetic energy that the held neighbours would have as free masses, as a share of its own. It's stated from 4%, where the band is less sure, and the band is left out from 8%, or from 30% for a ligand's own motion. Some that are given still lie among the slab's own phonons, and would mix with them.", "assignments": "Our code makes the assignments, by each bond's share of the potential energy and the bends' kinetic energies. Shares are rough for bends, and for bonds in a ring or a bridge, so a name with a share under half is unsure too. “On” lists a group's bonded neighbours, and a dash says nothing of a bond's order. A force constant is the Cartesian one between the bond's two atoms, along the bond, and not a valence one.", "intensities": "An intensity is the usual double-harmonic one, per mole of cells, for only the named directions of the field. The normal one is from the slope of the whole cell's dipole, so it includes the slab's screening, and is that for a field in the vacuum. That slope is found from the forces in fields of ±0.1 V/Å. The in-plane one sums both directions, from PBEsol's Born charges by perturbation theory, with no dipole correction. These are rough on so few k-points, and what their sum misses zero by is taken off the slab's own heavy atoms. ", "anharmonicity": "“With anharmonicity” is an estimate for stretches of H, which takes each bond as a Morse oscillator whose exponent is from DFT's forces at ±0.06 Å, with one exponent for all of a carbon's H. It's rough for hydrogen-bonded groups."}, "known_errors": ["Against 31 measured bands of groups on semiconductors, r²SCAN+rVV10's wavenumbers (with anharmonicity for stretches of H, and otherwise harmonic) are a median 0.6% off, or 12 cm⁻¹, with 12 too high. 30 are within 6%, and the worst is 7% off. Of 23 differences of 20 cm⁻¹ or more between like bands, 23 have the right sign, and their median error is 30%. That passed our marks, which were a median of 2.5%, nine in ten within 6%, four signs in five, and differences to 50%.", "Intensities weren't checked on surfaces. In 21 measured bands of 8 small gases, r²SCAN+rVV10's are a median 18% off, and lie between 0.7 and 1.6 times the measured ones, which are themselves unsure by 10 to 20%.", "On 10 structures, letting one more shell of atoms move moved the bands above 1200 cm⁻¹ by a median of under 0.1% (at most 0.9%), and moved or split the lower ones by a median 0.7% (at most 7.4%). The former's intensities of over 10 km/mol changed by a median of under 1% (at most 87%).", "On 10 structures, a cutoff of 800 eV with finer grids (or on a metal a finer k-mesh and semicore shells) moved the bands above 1200 cm⁻¹ by a median 0.4% (at most 0.9%), and moved or split the lower ones by a median 0.2% (at most 2.1%). The former's intensities of over 10 km/mol changed by a median 3% (at most 25%).", "Wavenumbers are unscaled, and are for this one structure at rest, with its periodic images moving in phase. Overtones, Fermi resonances, line widths, temperature, other conformers and sites, and coupling to groups that are held are all left out."], "on_this_surface": {"moving_atoms": "Ge₈H₈", "modes_given": "24 of 48", "bands": [{"assignment": "Ge–H stretch of GeH on three Ge", "at": "Ge49 Ge50 Ge51 Ge52 Ge53 Ge54 Ge55 Ge56", "modes": 8, "harmonic_per_cm": {"r²SCAN+rVV10": 2062, "rev-vdW-DF2": 1966, "PBEsol": 1999}, "range_per_cm": [2051, 2071], "by_field_per_cm": {"normal": 2071, "in_plane": 2055}, "with_anharmonicity_per_cm": 1979, "harmonic_with_D_per_cm": 1468, "normal_intensity_km_per_mol": {"r²SCAN+rVV10": 220, "rev-vdW-DF2": 210, "PBEsol": 180}, "in_plane_intensity_km_per_mol": {"PBEsol": 300}, "bond_Å": {"r²SCAN+rVV10": 1.541, "rev-vdW-DF2": 1.557, "PBEsol": 1.55}, "force_constant_eV_per_Å2": 15.1}, {"assignment": "bend of GeH on three Ge", "at": "Ge49 Ge50 Ge51 Ge52 Ge53 Ge54 Ge55 Ge56", "modes": 16, "harmonic_per_cm": {"r²SCAN+rVV10": 554, "rev-vdW-DF2": 520, "PBEsol": 529}, "range_per_cm": [538, 566], "harmonic_with_D_per_cm": 395, "normal_intensity_km_per_mol": {"r²SCAN+rVV10": 2.3, "rev-vdW-DF2": 2.2, "PBEsol": 1.8}, "in_plane_intensity_km_per_mol": {"PBEsol": 8800}}], "agreement": "rev-vdW-DF2's wavenumbers lie a mean 5.4% below r²SCAN+rVV10's. PBEsol's wavenumbers lie a mean 3.8% below r²SCAN+rVV10's.", "positions_Å": "Ge49 6.19 5.13 14.04; Ge50 -2.30 -3.36 14.04; Ge51 5.12 0.53 14.04; Ge52 7.95 3.36 14.04; Ge53 -0.53 -5.12 14.04; Ge54 2.30 -2.30 14.04; Ge55 0.53 -0.53 14.04; Ge56 3.36 2.30 14.04; H73 5.81 5.50 15.48; H74 -2.68 -2.98 15.48; H75 5.50 0.15 15.48; H76 8.33 2.98 15.48; H77 -0.15 -5.50 15.48; H78 2.68 -2.68 15.48; H79 0.15 -0.15 15.48; H80 2.98 2.68 15.48"}, "run_times": ["r²SCAN+rVV10 relaxation in VASP, after a rough warm-up in PBEsol (80 atoms): 2,773 s on 32 vCPUs (AMD EPYC).", "r²SCAN+rVV10 force constants and dipole derivatives by finite differences in VASP, after a rough warm-up in PBEsol (80 atoms): 11,890 s on 32 vCPUs (AMD EPYC).", "r²SCAN+rVV10 forces in two fields along the normal in VASP, after a rough warm-up in PBEsol (80 atoms): 697 s on 32 vCPUs (AMD EPYC).", "rev-vdW-DF2 relaxation in VASP, after a rough warm-up in PBEsol (80 atoms): 972 s on 16 vCPUs (AMD EPYC).", "rev-vdW-DF2 force constants and dipole derivatives by finite differences in VASP, after a rough warm-up in PBEsol (80 atoms): 7,809 s on 16 vCPUs (AMD EPYC).", "rev-vdW-DF2 forces in two fields along the normal in VASP, after a rough warm-up in PBEsol (80 atoms): 929 s on 16 vCPUs (AMD EPYC).", "PBEsol relaxation in VASP, after a rough warm-up in PBEsol (80 atoms): 446 s on 16 vCPUs (AMD EPYC).", "PBEsol force constants and dipole derivatives by finite differences in VASP, after a rough warm-up in PBEsol (80 atoms): 5,922 s on 16 vCPUs (AMD EPYC).", "PBEsol Born charges by perturbation theory in VASP, after a rough warm-up in PBEsol (80 atoms): 3,647 s on 16 vCPUs (AMD EPYC).", "PBEsol forces in two fields along the normal in VASP, after a rough warm-up in PBEsol (80 atoms): 451 s on 16 vCPUs (AMD EPYC)."]}